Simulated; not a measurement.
{"formula": "MgPd2Sb", "space_group": "Fm-3m", "property": "phonon-limited electrical resistivity", "method": {"name": "Harmonic phonons and their coupling to the electrons by linear response in PBEsol, with spin–orbit coupling, and then the Boltzmann equation, whose result our own script scales to the converged plasma energy", "program": "dft", "known_error": "In our tests on 16 heavy metals it gave 0.6 to 1.3 times the measured resistivities, and typically 0.85 times."}, "notes": ["The mesh of phonons stands for a supercell 14 Å wide. The electrons' smearing of 0.4 eV, with which the phonons were calculated, can hide a weak charge-density wave. For the sums over the Fermi surface, the phonons and their coupling were interpolated onto a much denser mesh.", "The wire is a square one along an edge of the cubic cell, whose walls scatter every electron diffusely. Wires in other directions may differ: in our two tests on cubic metals, they gave up to 7% more in NiAl, and about twice as much in ReO₃.", "In our tests on 19 superconductors, which were without spin–orbit coupling, λ in PBEsol missed the value inferred from experiment by a factor of 1.4 on average.", "It's in PBEsol since we don't run r²SCAN's linear response with spin–orbit coupling."], "caution": "Some of these results are doubtful; see the notes after them.", "structure": {"cell": {"a": 6.49}, "sites": [["Mg", "4a", 0, 0, 0], ["Pd", "8c", 0.25, 0.25, 0.25], ["Sb", "4b", 0.5, 0.5, 0.5]], "relaxed_in": "r²SCAN", "starting_structure": "a calculated one from the Materials Cloud three-dimensional crystals database, as copied in the data set Massive Atomic Diversity"}, "values": {"resistivity_300K_microohm_cm": 28, "resistivity_rise_300K_percent_per_K": 0.34, "resistivity_77K_microohm_cm": 6.4, "resistivity_of_8nm_wire_along_best_of_three_axes_300K_microohm_cm": 44, "current_weighted_mean_free_path_300K_nm": 4.8, "drude_lifetime_300K_fs": 5.5, "electronic_thermal_conductivity_by_wiedemann_franz_300K_W_per_m_K": 26, "plasma_energy_eV": 5.6, "root_mean_square_fermi_speed_1e6_m_per_s": 0.79, "states_of_both_spins_at_fermi_level_per_eV_per_atom": 0.33, "electron_phonon_coupling_lambda": 0.68, "transport_electron_phonon_coupling": 0.81, "phonon_energy_below_which_half_of_the_transport_coupling_lies_meV": 6.6, "phonon_energy_below_which_half_of_the_resistivity_at_77K_lies_meV": 6.2}, "measured": ["Measured: electron–phonon coupling constant 0.53 (polycrystal, by McMillan's formula, inverted McMillan formula).", "Measured: electron–phonon coupling constant 0.56 (full Heusler (MnCu2Al type), ceramic, by McMillan's formula, heat capacity with inverted McMillan formula)."], "ground_state": {"method": "r²SCAN", "program": "dft", "energy_above_hull_meV_per_atom": 31, "magnetic_order": "none"}, "notes_on_the_results": {"notes": ["The values aren't for the structure given, but for the one to which it relaxes again in PBEsol without spin–orbit coupling, where its volume is 1.7% smaller.", "In μΩ cm, the resistivity is 1207 times the transport coupling, λ_tr, over the square of the plasma energy in eV, times 0.99 for how fully 300 K excites the phonons, and times 0.91 for the rest: the current favours the states that scatter least, and the bands change within kT of the Fermi level. The rise with temperature and the value at 77 K are by Ziman's formula, which at 77 K lay 10 to 80% above the full Boltzmann equation in our tests.", "The mean free path isn't scaled to the converged plasma energy, and its convergence with the mesh for the Fermi surface wasn't checked. With an eighth of the points on the mesh for the Fermi surface, the resistivity comes out within 1%, and the wire's differs by under 1%. The full mesh's density of states is within 3% of the converged one. The phonons' own mesh wasn't refined. The phonons were calculated directly at none of the wavevectors that would double the primitive cell, so an instability there could be missed."]}, "run_times": {"this_property": ["PBEsol single point (4 atoms, 5×5×5 k-mesh): 5 s on 4 vCPUs (AMD EPYC).", "PBEsol relaxation, 2 runs (4 atoms): 8 s (8×8×8 k-mesh, 5 steps) and 12 s (15×15×15 k-mesh, 4 steps) on 4 vCPUs (AMD EPYC).", "PBEsol+SOC DFPT electron–phonon coupling with its ground state, Boltzmann resistivity and Eliashberg equations (4 atoms, 9×9×9 k-mesh, 3×3×3 q-mesh, 22×22×22 fine k- and q-mesh): 15 min on 60 vCPUs (Intel Xeon).", "Together these used 15 vCPU-hours."]}}